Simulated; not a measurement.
{"formula": "Sc(NH3)Cl3", "space_group": "P-1", "property": "lattice thermal conductivity", "of": {"temperature_K": 600}, "method": {"name": "the phonons' Boltzmann equation with three-phonon, four-phonon and isotope scattering, and wave-like tunnelling between branches, on forces from r²SCAN+rVV10", "program": "The DFT code, phono3py 4.13 and FourPhonon 1.3, with our own scripts for the force constants", "known_error": "In our tests near 300 K, some in PBEsol, crystals that were too anharmonic for this method or had imaginary modes came out at 0.3 to 4 times the measured value."}, "notes": ["An element's sites are numbered in the order in which the structure lists them.", "Wavevectors q are in the reciprocal axes of the conventional cell.", "The remaining notes are on the crystal's structure and ground state.", "The gap in r²SCAN+rVV10 is typically 20 to 30% too narrow, by our tests."], "caution": "Some of these results are doubtful; see the notes after them.", "structure": {"cell": {"a": 6.924, "b": 9.06, "c": 9.141, "alpha": 72.44, "beta": 78.03, "gamma": 78.82}, "sites": [["Sc", "2i", 0.0834, 0.1948, 0.4386], ["Sc", "2i", 0.3999, 0.3087, 0.0503], ["N", "2i", 0.2918, 0.2866, 0.5353], ["N", "2i", 0.2982, 0.7983, 0.0425], ["H", "2i", 0.1843, 0.7729, 0.0036], ["H", "2i", 0.2756, 0.4062, 0.4997], ["H", "2i", 0.2674, 0.2569, 0.6541], ["H", "2i", 0.2681, 0.762, 0.1613], ["H", "2i", 0.2842, 0.9177, 0.0134], ["H", "2i", 0.4386, 0.2488, 0.5034], ["Cl", "2i", 0.0889, 0.4212, 0.2019], ["Cl", "2i", 0.1061, 0.955, 0.6633], ["Cl", "2i", 0.2087, 0.6786, 0.434], ["Cl", "2i", 0.2272, 0.1912, 0.9241], ["Cl", "2i", 0.4, 0.08, 0.2863], ["Cl", "2i", 0.4137, 0.5503, 0.8299]], "relaxed_in": "r²SCAN+rVV10", "starting_structure": "a measured one from the Crystallography Open Database"}, "values": {"conductivity_W_per_m_K": null}, "ground_state": {"method": "r²SCAN+rVV10", "program": "dft", "energy_above_hull_meV_per_atom": 0, "magnetic_order": "none"}, "notes_on_the_results": {"notes": ["The conductivity isn't settled, since at 600 K the calculated widths of its phonons are on average 88.1% of their frequencies, counting none as over 100%, and we trust this perturbation theory only up to 8%. Without four-phonon scattering, whose calculated rates are unsure once they are so high, the mean width would be 8.2%. The fitted force constants give no imaginary phonon.", "Much of the heat would pass by tunnelling between modes, which this method overestimates in a crystal of weakly bound layers, chains or molecules. The solution itself came to 1.19 W/(m K), as a mean over directions. That and the figures below may be far off, and count as no values. In our tests, crystals that were too anharmonic mostly came out at 0.4 to 0.9 times their measured conductivities, but CuI at 4 times. The force constants were fitted to the forces in 142 randomly displaced supercells, with Born charges found by perturbation theory with r²SCAN.", "By direction, the solution came to 1.27 W/(m K) along a, 1.12 along b and 1.16 along c, and its principal values are 1.10, 1.19 and 1.30. The lowest lies 30° from b. The lowest isn't settled, since much of it is tunnelling between modes, which this method overestimates across weakly bound layers or chains. The middle principal value, 1.19, may be too high, since 99% of it is tunnelling between modes, which this method overestimates across weakly bound chains or molecules.", "The heat capacity is 1.93 MJ/(m³ K). In displacements as large as classical thermal motion's, the cubic forces are 26% of the harmonic ones. The strongest bonds set that figure, which says little of a loosely held atom. Over all the modes, most of which carry little heat, the phonons' widths are on average 88.1% of their frequencies, and would be 8.2% without four-phonon scattering. Four-phonon collisions make 89% of the scattering of those that carry the heat.", "Half of the heat is carried by phonons below 30 cm⁻¹, and nine tenths below 275, in a spectrum that reaches 3504 and whose widest gap runs from 1633 to 3348. Half is carried by free paths of over 0.31 nm, in modes that hold 0.39% of the heat capacity. Half is carried by phonons that are faster than 1.9 km/s, and half by those that live longer than 0.15 ps. These medians follow whichever modes still carry the heat, so more scattering can raise them.", "By frequency, in steps of 50 cm⁻¹ from zero, the shares of the heat are 75, 11, 1, 0, 2, 5 and 4%, with 2% above 350. By branch, counted from the lowest at each wavevector, the first 6 carry 33, 22, 14, 5, 2 and 2%, and the other 90 together 21%.", "These are the 8 modes with the largest shares of the heat on this mesh of 175 wavevectors, each with its number of equivalent wavevectors, its frequency, speed and lifetime, and their joint share: branch 1 at q = (1/7, 0, 0), ×2, 8 cm⁻¹, 1.9 km/s, 1.6 ps, 6.4%; branch 1 at q = (0, 1/5, 0), ×2, 11 cm⁻¹, 1.9 km/s, 1.4 ps, 6.0%; branch 2 at q = (0, 0, 1/5), ×2, 15 cm⁻¹, 1.8 km/s, 1.2 ps, 4.6%; branch 1 at q = (0, 0, 1/5), ×2, 10 cm⁻¹, 1.6 km/s, 1.2 ps, 3.8%; branch 2 at q = (1/7, 1/5, 1/5), ×2, 24 cm⁻¹, 2.3 km/s, 0.56 ps, 3.6%; branch 1 at q = (1/7, 1/5, 1/5), ×2, 23 cm⁻¹, 2.3 km/s, 0.40 ps, 2.5%; branch 3 at q = (1/7, 0, 1/5), ×2, 31 cm⁻¹, 3.2 km/s, 0.21 ps, 2.4%; branch 2 at q = (1/7, 0, 0), ×2, 16 cm⁻¹, 2.6 km/s, 0.32 ps, 2.4%. The modes nearest Γ also stand for the longer waves that the mesh misses, so their shares, and those of the lowest frequencies, depend on the mesh. The four-phonon rates are sampled at random, so the lifetime and share of a mode that is scattered mostly that way can be far off.", "It would be 28% higher without four-phonon scattering, the same with one isotope of each element, and the same by relaxation times. Tunnelling between modes gives 99% of it, or 1.2 W/(m K), which is left out of the shares of the heat above. In grains of 100 nm, whose walls scatter every phonon, it is 1.19 W/(m K), or 100% as much. That includes 1.2 W/(m K) of tunnelling, which was calculated again with the walls' scattering added to the modes' widths. Of the heat in those grains, tunnelling aside, half is carried below 30 cm⁻¹ and nine tenths below 275, and the lowest three branches carry 69%. Tunnelling isn't calculated again for the mean values without four-phonon scattering and with one isotope of each element, but is held at 1.2 W/(m K).", "By the fitted force constants, the lowest optical mode at Γ is 31 cm⁻¹, with 73% of its kinetic energy on Cl (23% on Cl5 and 18% on Cl3), 12% on N (11% on N1) and 12% on Sc; and the lowest mode of the waves that double the cell, at q = (0, 1/2, 1/2), is 21 cm⁻¹, moving the atoms mostly along a, with 65% of its kinetic energy on Cl (14% on Cl5 and 14% on Cl2) and 27% on Sc (14% on Sc2 and 13% on Sc1). Under 40 cm⁻¹ the fit can be off by tens of cm⁻¹, and can hide a weak instability. A mode can be low because its atoms are heavy, so these shares needn't show which atom is held most loosely.", "At 600 K its phonons are strongly damped. Heat then also shifts their frequencies, which is left out, and can change the value by a third or more. The widths and the four-phonon share may be too high, and the conductivity too low, since the crystal has stiff bonds, with phonons up to 3504 cm⁻¹, and where such bonds swing, as in a molecular ion, this method can overstate four-phonon scattering. Hydrogen's zero-point motion is large, and its effect on the force constants is left out. In our test, r²SCAN gave LiH 1.5 times its measured conductivity, and NaH 3 times a pressed pellet's.", "In its harmonic spectrum, by frozen waves, a mode at Γ or on the zone's boundary is too soft, beside the calculation's noise, to be sure of its frequency or that it's real."]}, "run_times": {"this_property": ["Drawing of randomly displaced supercells: 8 s on 4 vCPUs (AMD EPYC).", "r²SCAN+rVV10 single point, 146 runs: from 5 s (96 atoms, 2 k-points) to 25 s (160 atoms, 4 k-points) on 16 vCPUs, summing to 30 min.", "r²SCAN DFPT permittivity and Born charges with their ground state (32 atoms, 24 k-points, further k-points of its own for the field's response): 20 s on 16 vCPUs (AMD EPYC).", "phono3py and FourPhonon, phonon Boltzmann transport with three-phonon scattering and randomly sampled four-phonon processes, after a fit of force constants to given forces (32 atoms, 175 three-phonon q-points): 30 min on 32 vCPUs (Intel Xeon).", "Together these used 24 vCPU-hours."]}}